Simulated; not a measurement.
{"formula": "ZrFe2", "space_group": "Fd-3m", "property": "the elastic constants, and the bulk, shear and Young's moduli", "method": {"name": "small strains, starting from the crystal as relaxed in optB86b-vdW", "program": "VASP 6.6.1", "run_in": "optB86b-vdW", "as_run": ["VASP strained the relaxed crystal, in optB86b-vdW."], "in_general": "The cell is strained slightly along each independent direction, its atoms are relaxed, and the elastic constants are read from the stresses, in the ground state's own method and magnetic order. The moduli are Hill's means for a dense polycrystal at 0 K. They say how a perfect crystal gives at first, and nothing of when it yields or breaks. Our DFT code, VASP or ABINIT gives the forces and stresses, and our own scripts fit the constants to them. Outside our DFT code they also relax the atoms, and they correct VASP's stress for its cutoff."}, "notes": ["VASP strained the relaxed crystal, in optB86b-vdW."], "structure": {"origin_choice": 2, "cell": {"a": 6.97}, "sites": [["Zr", "8a", 0.125, 0.125, 0.125], ["Fe", "16d", 0.5, 0.5, 0.5]], "relaxed_in": "optB86b-vdW", "starting_structure": "a measured one from the Crystallography Open Database"}, "values": {"bulk_modulus_in_GPa": 164, "shear_modulus_in_GPa": 70, "Young's_modulus_in_GPa": 184}, "notes_on_the_results": {"notes": ["Elastic constants in GPa (atoms relaxed under strains of about 2%): C₁₁ = 237, C₁₂ = 127, C₄₄ = 82.8.", "A polycrystal, by Hill's mean: bulk modulus 164 GPa, shear modulus 70.1 GPa, Young's modulus 184 GPa, Poisson's ratio 0.31."]}, "run_times": {"this_calculation": ["The learned potential PET-OMat, finite-difference Hessian to precondition DFT's relaxation, 3 runs (6 atoms): 1 to 14 s each on 4 vCPUs (AMD EPYC), summing to 28 s.", "VASP, optB86b-vdW relaxation in a fixed cell for the elastic constants, 3 runs (6 atoms, 14×14×14 k-mesh, spin-polarised): from 3.9 min (1 step) to 23 min (3 steps) on 16 vCPUs (AMD EPYC), summing to 49 min.", "Together these used 13 vCPU-hours."]}}